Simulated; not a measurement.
{"formula": "K2IrBr4Cl2", "space_group": "C2/m", "property": "altermagnetism and spin splitting", "method": {"name": "r²SCAN+rVV10", "program": "dft", "known_error": "Its classing of a given order agreed with a second analysis for all 137 antiferromagnets in our tests, so it is as sure as the calculated order and structure."}, "notes": ["These values belong to the calculated collinear order, which may well not be the real one, and another order would have others.", "In the calculated order, spins are parallel out to 6.78 Å, and opposed in all of the Ir–Ir pairs at 6.79 Å and in half at 7.20 Å. The real crystal's pattern can be another.", "The values leave out spin–orbit coupling.", "The remaining notes are on the crystal's structure and ground state.", "The ground state's two gaps alone don't show whether spin–orbit coupling has inverted the bands.", "Without a U, the gap in r²SCAN+rVV10 of a compound with moments on an open d shell can be several times too narrow.", "The magnetic orders were compared without spin–orbit coupling, which is strong on Ir, and can change which is lowest.", "r²SCAN+rVV10 can choose the wrong magnetic order, or give one to a crystal that really has none."], "caution": "The crystal's structure or ground state is in some doubt; see the notes after the results.", "values": {"is_altermagnet": false, "largest_spin_moment_within_a_sphere_μB": 0.51}, "structure": {"cell": {"a": 9.432, "b": 10.878, "c": 6.792, "beta": 134.12}, "sites": [["K", "4h", 0, 0.2341, 0.5], ["Ir", "2a", 0, 0, 0], ["Br", "4g", 0, 0.2304, 0], ["Br", "4i", 0.2996, 0, 0.4958], ["Cl", "4i", 0.194, 0, 0.9056]], "relaxed_in": "r²SCAN+rVV10", "starting_structure": "a calculated one, made by putting other elements into a structure from the Materials Project or the Crystallography Open Database and relaxing it with the learned potential PET-OMat"}, "ground_state": {"method": "r²SCAN+rVV10", "program": "dft", "energy_above_hull_meV_per_atom": 2, "magnetic_order": "antiferromagnetic", "kind_of_order_is_decided_in_this_method": false}, "notes_on_the_results": {"notes": ["It isn't an altermagnet, since a translation takes one spin's atoms to the other's, which makes the two spins' bands the same at every k-point. None of the orders that were searched is one.", "The remaining notes are on the crystal's structure and ground state.", "The magnetic order is undecided, since the lowest states are too close to rank with confidence.", "Against the structure on which the magnetic orders were first compared, the lowest one's relaxation strains the crystal by up to 6.2% and shifts atoms by up to 0.35 Å."]}}